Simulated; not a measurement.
{"step": "CH2CCHCCH* + O* → CHCCHCCH* + OH*", "face": "Mo(321)", "about": "Part of a network of reactions for the thermal atomic layer deposition of Mo on itself. The slab was cut from the crystal at rev-vdW-DF2's lattice (a = 3.149 Å), and is 8.2 Å thick, with its lowest 45% of atoms held. It has narrow (110) terraces, between close-packed steps. In rev-vdW-DF2's tests of this slab with Cl, CO and an adatom, a finer k-mesh than the energies' moved an energy of adsorption by up to 0.02 eV (0.9%), a wider cell (where the site was the same) by 0.010 eV (0.5%), and more held layers by 0.007 eV (0.4%), where the percentages are of those energies' mean size.", "method": "Plane-wave PAW DFT in our DFT code. rev-vdW-DF2 made the structures and vibrations, from starts that learned potentials proposed, and r²SCAN+rVV10, optB88-vdW and RPBE are single points on those structures. optB88-vdW is close kin to rev-vdW-DF2, so their agreement shows little, and RPBE has no dispersion, so it binds large fragments too weakly. A star marks what is adsorbed. Each fragment is alone in its cell on a clean face, where a film that grows is crowded and rough. Energies are electronic, with no zero-point energy unless they say so. The slab is Mo66, with its lowest 30 atoms held, in a cell of 1.11 nm² by 25 Å, with a dipole correction. Its k-mesh is 2×2 shifted for structures and 3×3 for energies, which are extrapolated from a Gaussian smearing of 0.2 eV. Each energy had a search for lower electronic states. rev-vdW-DF2's also tested for a magnet, and the other methods have spin only where it found one. Wavenumbers are with the slab held still, so by the reduced mass the stretch of a bond to one of its atoms is too low, by up to about half where that atom is much the lighter. Reactants and products are each at their lowest found, and apart, from runs that aren't among those timed here. Atoms count as bonded within 1.22 times the sum of their covalent radii plus 0.1 Å, and hollows of different stacking aren't told apart.", "search": "The learned potential PET-MAD began 18 scans and 40 guesses with the bonds half made, and refined the lowest, which it also tried at 24 other places. Another learned potential climbed from 32 copies of the lowest tops. DFT tried 1 of the lowest paths, and a lower one may exist. Moves between sites and conformers are taken to be faster than the step. One calculator jumped between all these structures, which is the likely cause of any warning on its trajectory's energy.", "known_errors": ["Against 15 barriers of small molecules on Ru, Rh, Ir and NiAl, derived from measurements (three are those of functionals that match molecular beams, one of them RPBE), the mean absolute error was 0.41 eV (46% of the mean size) in rev-vdW-DF2, 0.50 (55%) in r²SCAN+rVV10, 0.35 (39%) in optB88-vdW and 0.16 (18%) in RPBE. On average rev-vdW-DF2 put the 7 from the gas 0.56 eV (77%) too low, the 5 splittings on the surface 0.29 eV (31%) too low and the 3 recombinations 0.28 eV (22%) too high. In rev-vdW-DF2, 29 differences between them of over 0.2 eV (0.87 on average) were 58% off, and 86% had the right sign. So rev-vdW-DF2 missed our pass mark (0.2 eV and 25%, with differences under 50% off and 85% right in sign). RPBE met it. Trends between faces are barely tested. No measured case had a halogen, a precursor or a large ligand, or was on Mo or a silicide.", "A random 162 steps were searched again on PET-MAD alone, about three times as hard and from another seed. In rev-vdW-DF2 its top was over 0.1 eV lower (about 14% of a typical barrier) in 24, and that much higher in 11. Only 10 of the lower ones were converged saddles that lead to the products, and those were at most 0.5 eV lower.", "As a test of the program alone, VASP made r²SCAN+rVV10 single points on the same structures for 1099 steps of smaller fragments without spin. Its barriers differed from our DFT code's by a mean 0.004 eV (0.6% of their mean size), and by at most 0.03."], "outcome": "The top is a saddle that was converged on DFT's forces, with a negative curvature along its mode. DFT relaxations from its two sides gave the structures before and after it. Those could stop at 0.05 eV/Å, so either may be a shelf and no true minimum.", "top_above_the_reactants_eV": {"rev-vdW-DF2": 1.03, "r²SCAN+rVV10": 1.05, "optB88-vdW": 1.14, "RPBE": 1.13, "range": "0.11 eV, 10% of their mean size (0.11 eV without RPBE)"}, "reaction_energy_eV": {"rev-vdW-DF2": 0.31, "r²SCAN+rVV10": 0.27, "optB88-vdW": 0.38, "RPBE": 0.33, "range": "0.11 eV, 34% of their mean size (0.11 eV without RPBE)", "signs": "agree"}, "rates": {"about": "By transition-state theory, at kT/h over the highest in free energy of the top and the two sides, with no tunnelling, diffusion or count of equivalent paths. Where two fragments meet, a constant is per site, and is to be multiplied by both coverages. The adsorbate's atoms vibrate harmonically on a rigid slab, with imaginary modes and those under 50 cm⁻¹ raised to that, which understates the entropy of what is loosely bound.", "°C": [200, 300, 400], "forward": {"rev-vdW-DF2_zero_point_change_to_the_top_eV": -0.12, "rev-vdW-DF2_prefactor_over_the_top_at_300_°C_per_s": "3.3e+12", "log10_rate_constant_per_s": {"rev-vdW-DF2": [2.8, 4.5, 5.7], "r²SCAN+rVV10": [2.6, 4.3, 5.5], "optB88-vdW": [1.6, 3.5, 4.9], "RPBE": [1.8, 3.7, 5.0], "range": [1.2, 1.0, 0.8], "range_without_RPBE": [1.2, 1.0, 0.8]}}, "backward": {"rev-vdW-DF2_zero_point_change_to_the_top_eV": -0.1, "rev-vdW-DF2_prefactor_over_the_top_at_300_°C_per_s": "2.4e+12", "log10_rate_constant_per_s": {"rev-vdW-DF2": [5.8, 6.9, 7.7], "r²SCAN+rVV10": [5.1, 6.3, 7.2], "optB88-vdW": [5.3, 6.5, 7.4], "RPBE": [4.9, 6.2, 7.1], "range": [0.9, 0.7, 0.6], "range_without_RPBE": [0.7, 0.6, 0.5]}}}, "in_rev-vdW-DF2": {"apart": {"CH2CCHCCH*": "C to 3 Mo; C to 4 Mo; C to 1 Mo (×2); C to 2 Mo", "O*": "O to 3 Mo", "CHCCHCCH*": "C to 2 Mo (×2); C to 1 Mo; C to 4 Mo; C to 3 Mo", "OH*": "O to 2 Mo"}, "along_the_path": {"before": {"eV_against_the_top_on_the_structures_mesh": -0.86, "parting_C7–H9_Å": 1.11, "forming_H9–O10_Å": 2.22, "bonded": "C to 3 Mo; C to 4 Mo; C to 1 Mo; C to 2 Mo (×2); O to 2 Mo"}, "top": {"eV_against_the_top_on_the_structures_mesh": 0.0, "parting_C7–H9_Å": 1.46, "forming_H9–O10_Å": 1.23, "bonded": "C to 3 Mo; C to 4 Mo; C to 1 Mo; C to 2 Mo (×2); H to 1 Mo; O to 2 Mo"}, "after": {"eV_against_the_top_on_the_structures_mesh": -0.62, "parting_C7–H9_Å": 2.73, "forming_H9–O10_Å": 0.97, "bonded": "C to 3 Mo; C to 4 Mo; C to 1 Mo; C to 2 Mo (×2); O to 2 Mo"}}, "at_the_top": {"bonds_to_the_slab_Å": {"C1–Mo(s)": [2.19, 2.22, 2.3], "C3–Mo(s)": [2.27, 2.31, 2.43, 2.46], "C4–Mo(s)": [2.36], "C6–Mo(s)": [2.12, 2.3], "C7–Mo(s)": [2.25, 2.32], "H9–Mo(s)": [2.03], "O10–Mo(s)": [1.94, 2.16]}, "own_bonds_Å": {"C1–C3": 1.47, "C3–C4": 1.45, "C4–C6": 1.4, "C6–C7": 1.42, "H9–O10": 1.23}, "bader_charge_e": -2.83, "bader_charges_e": {"C1": -0.69, "C3": -0.54, "C4": -0.09, "C6": -0.45, "C7": -0.52, "O10": -1.06}, "work_function_eV": {"clean": 4.45, "with_it": 4.39}, "d_band_centre_of_the_bonded_atoms_when_clean_eV": -0.18, "largest_move_of_a_slab_atom_Å": 0.17, "wavenumbers_cm-1": "1468i 198 227 265 286 318 355 376 394 422 480 518 538 574 594 721 727 811 923 980 1014 1051 1068 1159 1253 1426 1478 2905 2974 2993", "structure_Å": "C1 0.00 0.00 0.81; H2 -0.14 0.52 1.78; C3 1.40 -0.23 0.44; C4 2.47 0.17 1.34; H5 2.20 0.67 2.29; C6 3.81 -0.03 1.00; C7 5.11 0.21 1.50; H8 5.50 -0.36 2.36; H9 5.02 1.62 1.85; O10 4.97 2.83 1.62; Mo(s) 0.02 0.68 -1.38; Mo(s) 0.06 -2.06 0.00; Mo(s) -2.04 -0.12 0.02; Mo(s) 2.04 -1.25 -1.48; Mo(s) 2.95 1.27 -0.69; Mo(s) 4.99 -0.69 -0.64; Mo(s) 5.97 1.71 0.06; Mo(s) 3.96 3.61 0.16"}}, "run_times": ["a search for a fragment's poses with the learned potential PET-MAD (75 atoms): 491 s on 16 vCPUs (Intel Xeon).", "a search for a step's saddles with the learned potential PET-MAD (76 atoms): 1,510 s on 16 vCPUs (Intel Xeon).", "rev-vdW-DF2 search for a saddle and its ends in our DFT code, with the learned potential PET-MAD choosing the steps (76 atoms): 459 s on 16 vCPUs (AMD EPYC).", "rev-vdW-DF2 relaxation of a slab in our DFT code (66 atoms): 29 s on 16 vCPUs (AMD EPYC).", "rev-vdW-DF2 single point on a slab in our DFT code, with a search for lower electronic states, 3 runs (66 to 76 atoms): 16 to 314 s each on 16 vCPUs (AMD EPYC).", "r²SCAN+rVV10 single point on a slab in our DFT code, with a search for lower electronic states, 2 runs (66 to 76 atoms): 117 to 252 s each on 16 vCPUs (AMD EPYC, Intel Xeon).", "optB88-vdW single point on a slab in our DFT code, with a search for lower electronic states, 2 runs (66 to 76 atoms): 36 to 70 s each on 16 vCPUs (AMD EPYC).", "RPBE single point on a slab in our DFT code, with a search for lower electronic states, 2 runs (66 to 76 atoms): 34 to 209 s each on 16 vCPUs (AMD EPYC, Intel Xeon).", "searches for saddles and their ends with a learned potential, and not DFT (76 atoms): 18 s on one shared H100.", "rev-vdW-DF2 force constants of an adsorbate by finite differences in our DFT code, 2 runs (76 atoms): 528 to 916 s each on 16 vCPUs (AMD EPYC, Intel Xeon)."]}